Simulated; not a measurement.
{"formula": "GaAl3P4", "space_group": "P-43m", "property": "a dopant's or impurity's charge states, levels and formation energy", "of": {"defect": "Cr on Al's site"}, "series": ["Guests on Al's site in GaAl3P4 (P-43m)", "Cr on Al's site in different crystals"], "results": {"r²SCAN": {"method": {"name": "r²SCAN supercell at one k-point, searched from several starting structures in PBEsol, corrected for its size, and set against HSE06's band edges, with the energies of the states that are stable or nearly so from a larger supercell of 96 atoms", "program": "VASP 6.6.1 for the supercells and the alignment of the band edges, and our DFT code for the host's permittivities, gap in HSE06 and competing phases, with our own scripts for the search, the relaxations and the size correction", "known_error": "As it's run here, against 45 measured levels of 3d metals on a site (19 in Si or Ge), this method was 0.21 eV off on average, or 17% of the gap (101% at worst), and mostly too high, where guessing mid-gap is 24% off. Any that it didn't find in the gap (8) count as at its edge. That missed our pass mark, since it often mistook the change from one guest to another. As it's run here, 30 levels of 3d metals were 0.19 eV from measured ones on average, or 22% of their mean depth, and mostly too high. Any that it didn't find in the gap (1) count as at its edge. The tests of the method as it's run here weren't blind: the calculation, and our rules for which values count, were refined after results on those cases had been seen, though nothing was fitted to them. With earlier builds and no larger supercell, a blind test passed our mark on 28 levels of Ti to Cu, nearly all in tetrahedral semiconductors, whose depths were 0.18 eV from measured ones on average (21% of the mean depth), though both in gaps of over 3.5 eV were 0.8 eV too high. Formation energies were checked only for 8 interstitial 3d metals in Si, and were 0.43 eV (16%) from measured ones on average, and mostly too low.", "formation_energies": "They are VASP's, all lowered by 0.01 eV, which is our DFT code's difference from it on single points at a charge of 0, each with its own elements. That is because VASP's PAW files here are lighter."}, "values": {"host_band_gap_in_HSE06_eV": 2.31, "stable_charges": [1, 0, -1, -2], "transition_levels": [{"charges": "+1/0", "above_valence_band_eV": 0.77, "below_conduction_band_eV": 1.54}, {"charges": "0/-1", "above_valence_band_eV": 1.56, "below_conduction_band_eV": 0.75}, {"charges": "-1/-2", "above_valence_band_eV": 2.28, "below_conduction_band_eV": 0.03}], "formation_energy_with_fermi_level_at_valence_band_top_eV": {"+1": 0.86, "0": 1.63, "-1": 3.19, "-2": 5.47}, "formation_energy_with_fermi_level_in_mid_gap_eV": 1.63, "growth_for_these_energies": {"favours_the_defect": "most", "chemical_potentials_from_elements_at_0_K_eV": {"Cr": -1.01, "Al": -1.35}, "in_equilibrium_with": ["solid CrP from the Materials Project", "solid AlP from the Materials Project"]}, "unpaired_electrons": {"+1": 2, "0": 3, "-1": 4, "-2": 5}, "capture_of_a_carrier": {"charge_before": 1, "captures": "electron", "zero_phonon_line_eV": 1.54, "relaxation_energy_eV": 0.25, "mean_phonon_energy_meV": 37, "huang_rhys_factor": 6.7, "classical_barrier_to_nonradiative_capture_eV": 1.65, "emission_peak_if_radiative_eV": 1.29, "emission_width_at_300_K_eV": 0.29}}, "bader_charges": {"method": "Bader's partition of r²SCAN's density in our DFT code, on VASP's structures and spins, in units of e. They are usually much smaller than formal charges.", "by_the_cell's_charge": {"+1": {"guest": 1.14, "atom_that_it_replaces": 2.21, "nearest_neighbours": [{"element": "P", "count": 4, "mean_charge": -1.5, "in_the_perfect_crystal": -1.89}]}, "0": {"guest": 1.13, "atom_that_it_replaces": 2.21, "nearest_neighbours": [{"element": "P", "count": 4, "mean_charge": -1.62, "in_the_perfect_crystal": -1.89}]}, "−1": {"guest": 1.02, "atom_that_it_replaces": 2.21, "nearest_neighbours": [{"element": "P", "count": 4, "mean_charge": -1.71, "in_the_perfect_crystal": -1.89}]}, "−2": {"guest": 0.84, "atom_that_it_replaces": 2.21, "nearest_neighbours": [{"element": "P", "count": 4, "mean_charge": -1.78, "in_the_perfect_crystal": -1.89}]}}}, "second_code": {"method": "Our DFT code repeated the stable states in r²SCAN as single points on VASP's structures and spins, with its own PAW files and its own energies of the elements. It then searched each for a lower electronic state, with the spin free and the atoms held. The structures, the band edges, any change in a larger supercell and any hydrogen-like estimate are taken from the first calculation, so those aren't checked.", "levels_above_valence_band": {"(+1/0)": {"VASP_eV": 0.77, "dft_eV": 0.79, "difference_as_percent_of_the_gap": 0.8}, "(0/−1)": {"VASP_eV": 1.56, "dft_eV": 1.57, "difference_as_percent_of_the_gap": 0.5}, "(−1/−2)": {"VASP_eV": 2.28, "dft_eV": 2.29, "difference_as_percent_of_the_gap": 0.7}}, "formation_energy_from_the_elements_in_mid_gap": {"VASP_eV": 1.99, "dft_eV": 1.97, "difference_as_percent": -0.7}, "search_by_charge": {"+1": "It found no state more than 0.05 eV lower.", "0": "It found no state more than 0.05 eV lower.", "−1": "It found no state more than 0.05 eV lower.", "−2": "It found no state more than 0.05 eV lower."}}}, "HSE06": {"method": {"name": "HSE06 supercell at one k-point, with the atoms relaxed from where r²SCAN left them after a search in PBEsol, and corrected for its size, with r²SCAN's changes of energy in a larger supercell of 96 atoms", "program": "Our DFT code, after the semilocal runs in VASP 6.6.1, with our own scripts for the search, the relaxations and the size correction", "known_error": "As it's run here, against 45 measured levels of 3d metals on a site (19 in Si or Ge), this method was 0.18 eV off on average, or 16% of the gap (101% at worst), where guessing mid-gap is 24% off. Any that it didn't find in the gap (7) count as at its edge. That missed our pass mark, since it often mistook the change from one guest to another. As it's run here, 30 levels of 3d metals were 0.18 eV from measured ones on average, or 21% of their mean depth. Any that it didn't find in the gap (5) count as at its edge. The tests of the method as it's run here weren't blind: the calculation, and our rules for which values count, were refined after results on those cases had been seen, though nothing was fitted to them."}, "values": {"host_band_gap_eV": 2.31, "stable_charges": [1, 0, -1], "transition_levels": [{"charges": "+1/0", "above_valence_band_eV": 0.45, "below_conduction_band_eV": 1.86}, {"charges": "0/-1", "above_valence_band_eV": 1.29, "below_conduction_band_eV": 1.02}], "capture_of_a_carrier": {"charge_before": -1, "captures": "hole", "zero_phonon_line_eV": 1.29, "relaxation_energy_eV": 0.21, "mean_phonon_energy_meV": 36, "huang_rhys_factor": 6.0, "classical_barrier_to_nonradiative_capture_eV": 1.34, "emission_peak_if_radiative_eV": 1.07, "emission_width_at_300_K_eV": 0.27}}}, "DD-RSH-CAM": {"method": {"name": "DD-RSH-CAM supercell at one k-point, with the atoms relaxed from where r²SCAN left them after a search in PBEsol, and corrected for its size, with r²SCAN's changes of energy in a larger supercell of 96 atoms", "program": "Our DFT code, after the semilocal runs in VASP 6.6.1, with our own scripts for the search, the relaxations and the size correction", "known_error": "As it's run here, against 42 measured levels of 3d metals on a site (19 in Si or Ge), this method was 0.23 eV off on average, or 19% of the gap (89% at worst), where guessing mid-gap is 24% off. Any that it didn't find in the gap (7) count as at its edge. That missed our pass mark, since it often mistook the change from one guest to another. It gave no value for 3 more. As it's run here, 27 levels of 3d metals were 0.44 eV from measured ones on average, or 51% of their mean depth. We count that as a miss. Any that it didn't find in the gap (7) count as at its edge. It gave no value for 3 more, which may be the harder ones. The tests of the method as it's run here weren't blind: the calculation, and our rules for which values count, were refined after results on those cases had been seen, though nothing was fitted to them."}, "values": {"host_band_gap_eV": 2.46, "stable_charges": [1, 0, -1], "transition_levels": [{"charges": "+1/0", "above_valence_band_eV": 0.24, "below_conduction_band_eV": 2.22}, {"charges": "0/-1", "above_valence_band_eV": 1.11, "below_conduction_band_eV": 1.35}], "capture_of_a_carrier": {"charge_before": 0, "captures": "electron", "zero_phonon_line_eV": 1.35, "relaxation_energy_eV": 0.25, "mean_phonon_energy_meV": 39, "huang_rhys_factor": 6.5, "classical_barrier_to_nonradiative_capture_eV": 1.22, "emission_peak_if_radiative_eV": 1.1, "emission_width_at_300_K_eV": 0.29}}}}, "formation_energy_from_the_elements_in_mid_gap": {"about": "The guest comes from its element at 0 K, and any atom that it replaces returns to its own, so no compound limits their chemical potentials. The Fermi level is in the middle of HSE06's gap, and each method has its own lowest charge there. The elements have r²SCAN's structures and magnetic orders in each method, but for weak moments and moves worth under 0.05 eV, and any change that r²SCAN found in a larger supercell is added in each. Unless it's noted otherwise, the r²SCAN and rev-vdW-DF2 values are VASP's, shifted by our DFT code's difference from it on single points in r²SCAN. The HSE06 value comes from the same code and supercells as its levels, with no dispersion forces. The rev-vdW-DF2 value comes from single points in VASP on r²SCAN's structures and spins, at each charge within 0.5 eV of the lowest in r²SCAN. HSE06's and rev-vdW-DF2's formation energies haven't been checked against measurements. HSE06's value rests on elemental Cr, and a hybrid is poorly suited to a magnetic metal.", "r²SCAN": {"program": "VASP, shifted towards our DFT code", "charge": 0, "energy_eV": 1.97}, "HSE06": {"program": "our DFT code", "charge": 0, "energy_eV": 1.93, "by_charge_with_fermi_level_at_valence_band_top_eV": {"+1": 1.48, "0": 1.93, "−1": 3.21}}, "rev-vdW-DF2": {"program": "VASP, shifted towards our DFT code", "charge": 0, "energy_eV": 2.25}, "agreement": {"on_the_sign": "they agree", "spread_eV": 0.32, "spread_as_percent_of_the_mean_size": 16}}, "explaining_quantities": {"about": "These are for the first supercell, and the charges that came out stable, except those whose energy is only an estimate. Each functional relaxes from the last one's structure, and stops once it's predicted to gain under 8 meV more (16 in r²SCAN, after its first step), so distances may be a few hundredths of an Å off its own minimum, or still the last one's. One k-point can split bonds that should be equal, by as much as 6% for a soft centre in a narrow gap, and so a splitting of that size doesn't show a real distortion. A guest's move off its site may be false too. Orbitals are Kohn–Sham ones at the supercell's one k-point, which misses the band edges, and count from that functional's own valence-band top with no correction for the cell's charge, so they aren't transition levels. The nearest atoms needn't all be bonded.", "host_band_edges_on_r²SCAN's_structure_with_the_mean_potentials_aligned": {"r²SCAN": {"valence_band_top_eV": 0.0, "conduction_band_bottom_eV": 1.94}, "HSE06": {"valence_band_top_eV": -0.29, "conduction_band_bottom_eV": 2.02}}, "host_static_permittivity_in_r²SCAN_principal_values": [10.0, 10.0, 10.0], "r²SCAN": {"moments_and_shares": "within VASP's atomic spheres", "nearest_atoms_of_the_replaced_atom_Å": {"P": [2.37, 2.37, 2.37, 2.37]}, "by_charge": {"+1": {"nearest_atoms_Å": {"P": [2.32, 2.32, 2.33, 2.33]}, "guest_off_its_site_Å": 0.02, "largest_move_of_a_host_atom_Å": 0.05, "the_cell's_moment_μB": 2, "moment_on_the_guest_μB": 2.27, "highest_filled_orbital": {"eV": -0.52, "percent_on_the_guest": 13}, "lowest_empty_orbital": {"eV": 0.75, "percent_on_the_guest": 63}}, "0": {"nearest_atoms_Å": {"P": [2.37, 2.37, 2.37, 2.37]}, "guest_off_its_site_Å": 0.08, "largest_move_of_a_host_atom_Å": 0.09, "the_cell's_moment_μB": 3, "moment_on_the_guest_μB": 2.75, "highest_filled_orbital": {"eV": 0.51, "percent_on_the_guest": 59}, "lowest_empty_orbital": {"eV": 1.16, "percent_on_the_guest": 67}}, "-1": {"nearest_atoms_Å": {"P": [2.4, 2.4, 2.4, 2.4]}, "guest_off_its_site_Å": 0.01, "largest_move_of_a_host_atom_Å": 0.08, "the_cell's_moment_μB": 4, "moment_on_the_guest_μB": 3.16, "highest_filled_orbital": {"eV": 1.07, "percent_on_the_guest": 68}, "lowest_empty_orbital": {"eV": 1.58, "percent_on_the_guest": 72}}, "-2": {"nearest_atoms_Å": {"P": [2.41, 2.41, 2.42, 2.42]}, "guest_off_its_site_Å": 0.01, "largest_move_of_a_host_atom_Å": 0.05, "the_cell's_moment_μB": 5, "moment_on_the_guest_μB": 3.45, "highest_filled_orbital": {"eV": 1.64, "percent_on_the_guest": 76}, "lowest_empty_orbital": {"eV": 2.47, "percent_on_the_guest": 3}}}}, "HSE06": {"moments_and_shares": "Hirshfeld's and Voronoi's, in our DFT code", "nearest_atoms_of_the_replaced_atom_Å": {"P": [2.37, 2.37, 2.37, 2.37]}, "by_charge": {"+1": {"nearest_atoms_Å": {"P": [2.33, 2.33, 2.34, 2.34]}, "guest_off_its_site_Å": 0.01, "largest_move_of_a_host_atom_Å": 0.04, "the_cell's_moment_μB": 2, "moment_on_the_guest_μB": 2.71, "highest_filled_orbital": {"eV": -0.58, "percent_on_the_guest": 2}, "lowest_empty_orbital": {"eV": 1.09, "percent_on_the_guest": 40}}, "0": {"nearest_atoms_Å": {"P": [2.37, 2.38, 2.38, 2.38]}, "guest_off_its_site_Å": 0.09, "largest_move_of_a_host_atom_Å": 0.1, "the_cell's_moment_μB": 3, "moment_on_the_guest_μB": 3.1, "highest_filled_orbital": {"eV": 0.12, "percent_on_the_guest": 27}, "lowest_empty_orbital": {"eV": 1.62, "percent_on_the_guest": 47}}, "-1": {"nearest_atoms_Å": {"P": [2.42, 2.42, 2.42, 2.42]}, "guest_off_its_site_Å": 0.0, "largest_move_of_a_host_atom_Å": 0.09, "the_cell's_moment_μB": 4, "moment_on_the_guest_μB": 3.58, "highest_filled_orbital": {"eV": 0.64, "percent_on_the_guest": 38}, "lowest_empty_orbital": {"eV": 2.36, "percent_on_the_guest": 53}}}}, "DD-RSH-CAM": {"moments_and_shares": "Hirshfeld's and Voronoi's, in our DFT code", "nearest_atoms_of_the_replaced_atom_Å": {"P": [2.37, 2.37, 2.37, 2.37]}, "by_charge": {"+1": {"nearest_atoms_Å": {"P": [2.37, 2.37, 2.37, 2.37]}, "guest_off_its_site_Å": 0.02, "largest_move_of_a_host_atom_Å": 0.04, "the_cell's_moment_μB": 2, "moment_on_the_guest_μB": 3.17, "highest_filled_orbital": {"eV": -0.59, "percent_on_the_guest": 1}, "lowest_empty_orbital": {"eV": 1.17, "percent_on_the_guest": 34}}, "0": {"nearest_atoms_Å": {"P": [2.4, 2.4, 2.4, 2.4]}, "guest_off_its_site_Å": 0.11, "largest_move_of_a_host_atom_Å": 0.13, "the_cell's_moment_μB": 3, "moment_on_the_guest_μB": 3.26, "highest_filled_orbital": {"eV": -0.15, "percent_on_the_guest": 14}, "lowest_empty_orbital": {"eV": 1.89, "percent_on_the_guest": 47}}, "-1": {"nearest_atoms_Å": {"P": [2.45, 2.45, 2.46, 2.45]}, "guest_off_its_site_Å": 0.01, "largest_move_of_a_host_atom_Å": 0.12, "the_cell's_moment_μB": 4, "moment_on_the_guest_μB": 3.69, "highest_filled_orbital": {"eV": 0.3, "percent_on_the_guest": 23}, "lowest_empty_orbital": {"eV": 2.98, "percent_on_the_guest": 22}}}}}, "structure": {"host": {"relaxed_in": "r²SCAN", "relaxed_by": "our DFT code", "cell": {"a": 5.473}, "sites": [["Ga", "1a", 0, 0, 0], ["Al", "3c", 0, 0.5, 0.5], ["P", "4e", 0.2502, 0.2502, 0.2502]], "starting_structure": "an ordered model of a disordered alloy, made by putting other elements into a structure from the Materials Project or the Crystallography Open Database and relaxing it with the learned potential PET-OMat"}, "defect_in_r²SCAN": {"supercell_vectors_Å": [[-5.473, -5.473, 5.473], [-5.473, 5.473, 5.473], [-5.473, 0.0, -10.945]], "the_16_nearest_atoms_from_the_guest_by_charge_Å": {"+1": [["P", 1.34, 1.34, 1.34], ["P", -1.34, 1.34, -1.35], ["P", 1.34, -1.35, -1.35], ["P", -1.34, -1.36, 1.34], ["Al", -2.73, 0.02, 2.74], ["Al", -2.74, 2.73, 0.02], ["Al", -2.73, -2.74, -0.04], ["Al", 2.74, -2.74, 0.03], ["Al", 2.75, -0.04, 2.73], ["Ga", -0.03, 2.74, 2.74], ["Al", 2.75, 2.73, -0.03], ["Al", -2.74, -0.04, -2.74], ["Al", 2.74, 0.02, -2.75], ["Ga", 0.05, -2.75, 2.74], ["Ga", 0.04, 2.74, -2.76], ["Ga", -0.04, -2.75, -2.75]], "0": [["P", -1.44, -1.25, 1.4], ["P", 1.45, -1.26, -1.39], ["P", 1.37, 1.41, 1.31], ["P", -1.38, 1.42, -1.3], ["Ga", -0.01, -2.63, -2.71], ["Ga", 0.02, -2.62, 2.71], ["Al", -2.76, -2.65, 0.02], ["Al", 2.77, -2.65, 0.0], ["Al", -2.75, 0.07, -2.7], ["Al", 2.75, 0.07, 2.72], ["Ga", -0.01, 2.79, -2.7], ["Ga", 0.01, 2.79, 2.71], ["Al", 2.79, 0.09, -2.76], ["Al", -2.78, 0.09, 2.77], ["Al", 2.75, 2.81, -0.01], ["Al", -2.75, 2.82, 0.03]], "-1": [["P", 1.41, -1.34, -1.41], ["P", 1.42, 1.32, 1.42], ["P", -1.41, -1.34, 1.41], ["P", -1.42, 1.32, -1.42], ["Al", 2.72, 2.69, 0.02], ["Al", -2.72, 2.69, -0.02], ["Ga", 0.02, 2.69, 2.73], ["Ga", -0.02, 2.69, -2.73], ["Al", -2.72, -2.71, 0.02], ["Al", 2.72, -2.71, -0.02], ["Ga", -0.03, -2.72, 2.73], ["Ga", 0.03, -2.71, -2.74], ["Al", -2.76, 0.0, -2.77], ["Al", 2.76, 0.0, 2.77], ["Al", -2.77, -0.03, 2.76], ["Al", 2.77, -0.03, -2.76]], "-2": [["P", -1.38, -1.41, 1.39], ["P", -1.38, 1.39, -1.41], ["P", 1.39, 1.39, 1.4], ["P", 1.38, -1.41, -1.39], ["Al", -2.71, -0.05, 2.71], ["Al", -2.71, 2.72, -0.04], ["Al", 2.71, 2.72, 0.03], ["Al", 2.72, -0.05, -2.72], ["Al", -2.71, 0.02, -2.73], ["Al", 2.71, 0.02, 2.72], ["Ga", 0.03, 2.72, 2.72], ["Ga", -0.02, 2.72, -2.73], ["Al", -2.72, -2.74, 0.04], ["Al", 2.72, -2.74, -0.04], ["Ga", -0.05, -2.76, 2.73], ["Ga", 0.05, -2.76, -2.74]]}}}, "notes": {"on all the methods": ["Charges from +3 to −3 were calculated, in a supercell of 48 atoms whose images lie 9.5 Å apart. There, at one mean-value k-point, away from Γ, VASP relaxed 52 defect structures with PBEsol, and then, with r²SCAN, the best at each charge that the defect held. A relaxation stops, often at its first step in the second functional, once it is predicted to gain under 4 meV more in the first or 8 meV in the second (16 after its first step), and that gain is counted. One that runs out of steps may have up to 50 meV left. The size correction (after Kumagai and Oba) uses a static permittivity of 10.0. Of the structures in PBEsol, 16 began from random distortions, at charges of +1, 0, −1 and −2. Where PBEsol left other forms near the best there, the lowest few were relaxed in r²SCAN too. That stage found no clearly lower state that is counted.", "Only the nearest neighbours are listed, so longer bonds may be left out.", "Every value leaves out spin–orbit coupling, which in r²SCAN narrows the host's gap by 0.02 eV (1%).", "The host was relaxed with its symmetry kept. On a coarser k-mesh that both codes took, VASP's gap with the supercell's PAW files differs from our DFT code's in HSE06 by +0.003 eV (+0.1%), and in DD-RSH-CAM by +0.009 eV (+0.4%).", "DD-RSH-CAM's share of exact exchange comes from the electronic permittivity in r²SCAN, and wasn't made self-consistent. Fitted to the screening in the random-phase approximation on r²SCAN's bands, its inverse range is 1.24 Å⁻¹.", "The search can still miss a lower structure. In 91 settled defects of a random sample, twelve further random starting structures at each charge that they held lowered the least energy at some Fermi level by over 0.1 eV in 11, in r²SCAN's first supercell. The median of those falls was 0.4 eV (17% of the gap), and the largest 1.9 eV. Counting unstable charges too, 27 of 424 states fell by over 0.1 eV. This record's values include no such further random structures.", "To scale any error here, 0.1 eV is 4.3% of this crystal's gap in HSE06. The tests and other runs of ours that the methods' notes cite mostly used earlier builds of the programs."], "on r²SCAN": ["Aligned by the mean electrostatic potential, HSE06's valence-band top lies 0.29 eV below r²SCAN's, and its conduction-band bottom 0.08 eV above r²SCAN's, whose gap is 1.94 eV with the supercell's settings. Unless it is said below, a deep level stays put while those edges move, so its depth changes by that edge's shift.", "With r²SCAN, VASP also relaxed the states that are stable or nearly so in a larger supercell, of 96 atoms whose images lie 13.4 Å apart, and corrected them likewise. That changed their energies by −0.10 eV at +1, −0.06 eV at 0, −0.01 eV at −1 and −0.04 eV at −2. The results include those changes, while the structures and the relaxation that follows a capture are the first cell's. Any other charge takes the change of the nearest one that was repeated. Counting from the valence-band top, the first cell alone gave (+1/0) at 0.73 eV; (0/−1) at 1.51 eV; (−1/−2) at 2.31 eV.", "At a charge of +1, with two unpaired electrons and 83% of the atoms' spin on one Cr, it has 4 P at 2.33 Å, where Al had 4 P at 2.37 Å. At a charge of 0, with three unpaired electrons and 88% of the atoms' spin on one Cr, it has 4 P at 2.37 Å, where Al had 4 P at 2.37 Å. At a charge of −1, with four unpaired electrons and 91% of the atoms' spin on one Cr, it has 4 P at 2.40 Å, where Al had 4 P at 2.37 Å. At a charge of −2, with five unpaired electrons and 90% of the atoms' spin on one Cr, it has 4 P at 2.41 Å, where Al had 4 P at 2.37 Å.", "These energies put the crystal 3 meV per atom above its competing phases of other formulas, which is within the functional's error, so it is taken as level with them, which narrows the chemical potentials' range or fixes them.", "At a charge of +1 the defect can capture an electron from the conduction-band bottom, which frees 1.54 eV. The atoms then move, by 1.9 amu^½ Å in mass-weighted distance, and give 0.25 eV to phonons, so the emission peaks at 1.29 eV. Of that relaxation, 0.05 eV is the correction for the cell's size, mostly for the ions' polarisation beyond it. The motion and its forces are only those within the cell. By the forces that set off that motion, the phonons' mean energy is 37 meV, and so the Huang–Rhys factor is 6.7. That makes the band 0.23 eV wide at half its height in the cold, and 0.29 eV at 300 K. The two states' parabolas cross 1.6 eV up, which is the classical barrier to capture without light. Any error in HSE06's gap passes into these energies. Stiff modes rule the phonons' mean energy, so the Huang–Rhys factor is a lower bound. This isn't the light of a transition within Cr's own d or f shells, which wasn't calculated. In our tests of an earlier version of this method in GaN, emission peaks were 0.15 to 0.9 eV too low, or 4 to 26% of its gap.", "Where Cr has a partly filled d or f shell, its levels are less sure, since r²SCAN misplaces such a shell. That near the conduction-band bottom, and at so high a charge, (−1/−2) may not lie in the gap at all, given the error of the correction for the cell's size.", "With the Fermi level at the valence-band top, the formation energy is 2.66 eV at a charge of +3. By these runs that charge is never stable, and in a larger cell the defect may not keep it.", "No formation energy is given at a charge of −3, where the spin that lay lowest in PBEsol had some of its charge in a band, so that the one that was kept may be an excited state.", "At a charge of +2, where it isn't stable, the last carriers may be the band's own, which only so small a cell holds near the defect. The level (−1/−2) lies inside r²SCAN's own conduction band, and would leave the gap if it moved with that edge to HSE06's.", "The chemical potentials rest on energies at 0 K in r²SCAN, by our DFT code, of the elements, the host and any competing phases, each relaxed within its symmetry and searched for lower magnetic states in small cells. Those phases were picked from lists of known and predicted crystals by earlier calculations and learned potentials' estimates, so one may have been missed. Unmeasured cells that seem to be only the host with a little of the guest weren't counted.", "The formation energy depends only on the difference between the two chemical potentials, and other pairs may give the same."], "on HSE06": ["Our DFT code then relaxed the perfect cell and eight of the defect's structures in HSE06, on the same lattice. The perfect cell's atoms hardly moved. The valence-band top and the gap of 2.31 eV are HSE06's by our DFT code for the crystal's own cell, whose atoms were relaxed likewise, but on a k-mesh and with its symmetry kept. That hardly changed the gap.", "At each structure's end our DFT code searched for a lower electronic state, with the net spin free. The atoms were held in that search, so it can miss a state that is lower only once they have moved. At a charge of +3 it found a state 0.30 eV lower, with a net moment of 0.0 μB, which isn't counted, since a carrier is in a band or a wide orbital there, which gains too much by exchange with itself in so small a cell. At a charge of −3 it found a state 2.22 eV lower, with a net moment of 4.0 μB, which isn't counted, since a carrier is in a band or a wide orbital there, which gains too much by exchange with itself in so small a cell.", "With r²SCAN, VASP also relaxed the states that are stable or nearly so in a larger supercell, of 96 atoms whose images lie 13.4 Å apart, and corrected them likewise. That changed their energies by −0.10 eV at +1, −0.06 eV at 0, −0.01 eV at −1 and −0.04 eV at −2. HSE06 wasn't run in that cell, and its energies at those charges are given the same changes. Any other charge takes the change of the nearest one that was repeated.", "As the Fermi level rises through the gap, the defect's charge goes from +1 to 0, then −1. (+1/0) lies 0.45 eV above the valence-band top and 1.86 eV below the conduction-band bottom. (0/−1) lies 1.29 eV above the valence-band top and 1.02 eV below the conduction-band bottom.", "Counting from the valence-band top, the study from r²SCAN's energies, in the same gap, has (+1/0) at 0.77 eV; (0/−1) at 1.56 eV; (−1/−2) at 2.28 eV.", "At a charge of +1, with two unpaired electrons and 79% of the atoms' spin on one Cr, it has 4 P at 2.34 Å, where Al had 4 P at 2.37 Å. At a charge of 0, with three unpaired electrons and 91% of the atoms' spin on one Cr, it has 4 P at 2.38 Å, where Al had 4 P at 2.37 Å. At a charge of −1, with four unpaired electrons and 89% of the atoms' spin on one Cr, it has 4 P at 2.42 Å, where Al had 4 P at 2.37 Å.", "In HSE06 some of the charge is in a band at a charge of +2, so that state is left out.", "The defect's own relaxation in HSE06 gained 0.04 eV at +3, 0.00 eV at +1, 0.01 eV at 0, 0.01 eV at −1, 0.01 eV at −2 and 0.05 eV at −3.", "At a charge of −1 the defect can capture a hole from the valence-band top, which frees 1.29 eV. The atoms then move, by 1.8 amu^½ Å in mass-weighted distance, and give 0.21 eV to phonons, so the emission peaks at 1.07 eV. Of that relaxation, 0.05 eV is the correction for the cell's size, mostly for the ions' polarisation beyond it. The motion and its forces are only those within the cell. By the forces that set off that motion, the phonons' mean energy is 36 meV, and so the Huang–Rhys factor is 6.0. That makes the band 0.21 eV wide at half its height in the cold, and 0.27 eV at 300 K. The two states' parabolas cross 1.3 eV up, which is the classical barrier to capture without light. Any error in HSE06's gap passes into these energies. Stiff modes rule the phonons' mean energy, so the Huang–Rhys factor is a lower bound. This isn't the light of a transition within Cr's own d or f shells, which wasn't calculated. This hybrid's light, as it's calculated here, wasn't checked against measurement.", "Where Cr has a partly filled d or f shell, its levels are less sure, since its starting structures and spins come from semilocal functionals, and a hybrid too can misplace such a shell."], "on DD-RSH-CAM": ["Our DFT code then relaxed the perfect cell and eight of the defect's structures in DD-RSH-CAM, on the same lattice. The perfect cell's atoms moved by up to 0.01 Å, which gained 0.01 eV, and the defect's structures were given the same moves beforehand. The valence-band top and the gap of 2.46 eV are DD-RSH-CAM's by our DFT code for the crystal's own cell, whose atoms were relaxed likewise, but on a k-mesh and with its symmetry kept. That widened the gap by 0.01 eV. DD-RSH-CAM's share of exact exchange falls from 100% at short range to 13% at long range, which is the inverse of the crystal's electronic permittivity, and is half way between at 0.4 Å.", "At each structure's end our DFT code searched for a lower electronic state, with the net spin free. The atoms were held in that search, so it can miss a state that is lower only once they have moved. At a charge of +3 it found a state 1.24 eV lower, with a net moment of 0.0 μB, which isn't counted, since a carrier is in a band or a wide orbital there, which gains too much by exchange with itself in so small a cell.", "With r²SCAN, VASP also relaxed the states that are stable or nearly so in a larger supercell, of 96 atoms whose images lie 13.4 Å apart, and corrected them likewise. That changed their energies by −0.10 eV at +1, −0.06 eV at 0, −0.01 eV at −1 and −0.04 eV at −2. DD-RSH-CAM wasn't run in that cell, and its energies at those charges are given the same changes. Any other charge takes the change of the nearest one that was repeated.", "As the Fermi level rises through the gap, the defect's charge goes from +1 to 0, then −1. (+1/0) lies 0.24 eV above the valence-band top and 2.22 eV below the conduction-band bottom. (0/−1) lies 1.11 eV above the valence-band top and 1.35 eV below the conduction-band bottom.", "Counting from the valence-band top, the study from r²SCAN's energies, in HSE06's gap of 2.3 eV, has (+1/0) at 0.77 eV; (0/−1) at 1.56 eV; (−1/−2) at 2.28 eV. That puts (+1/0) 1.54 eV, (0/−1) 0.75 eV and (−1/−2) 0.03 eV below HSE06's conduction-band bottom.", "At a charge of +1, with two unpaired electrons and 73% of the atoms' spin on one Cr, it has 4 P at 2.37 Å, where Al had 4 P at 2.37 Å. At a charge of 0, with three unpaired electrons and 90% of the atoms' spin on one Cr, it has 4 P at 2.40 Å, where Al had 4 P at 2.37 Å. At a charge of −1, with four unpaired electrons and 92% of the atoms' spin on one Cr, it has 4 P at 2.45 Å, where Al had 4 P at 2.37 Å.", "In DD-RSH-CAM some of the charge is in a band at a charge of +2 and −3, so those are left out.", "The defect's own relaxation in DD-RSH-CAM gained 0.04 eV at +3, 0.05 eV at +1, 0.03 eV at 0, 0.06 eV at −1 and 0.03 eV at −2.", "At a charge of 0 the defect can capture an electron from the conduction-band bottom, which frees 1.35 eV. The atoms then move, by 2.0 amu^½ Å in mass-weighted distance, and give 0.25 eV to phonons, so the emission peaks at 1.10 eV. Of that relaxation, 0.06 eV is the correction for the cell's size, mostly for the ions' polarisation beyond it. The motion and its forces are only those within the cell. By the forces that set off that motion, the phonons' mean energy is 39 meV, and so the Huang–Rhys factor is 6.5. That makes the band 0.23 eV wide at half its height in the cold, and 0.29 eV at 300 K. The two states' parabolas cross 1.2 eV up, which is the classical barrier to capture without light. Any error in DD-RSH-CAM's gap passes into these energies. Stiff modes rule the phonons' mean energy, so the Huang–Rhys factor is a lower bound. This isn't the light of a transition within Cr's own d or f shells, which wasn't calculated. This hybrid's light, as it's calculated here, wasn't checked against measurement.", "Where Cr has a partly filled d or f shell, its levels are less sure, since its starting structures and spins come from semilocal functionals, and a hybrid too can misplace such a shell."]}, "run_times": ["HSE06 single point, with a search for lower states, in our DFT code, 2 runs (48 atoms): 295 to 797 s each on 8 vCPUs (Intel Xeon).", "HSE06 relaxation, with a search for lower states, in our DFT code, 10 runs (48 atoms): 138 to 707 s each on 8 vCPUs (AMD EPYC, Intel Xeon).", "HSE06 band edges of the host in our DFT code, 2 runs (8 atoms): 9 to 33 s each on 16 vCPUs (AMD EPYC, Intel Xeon).", "HSE06 relaxation of the host's own cell in our DFT code (8 atoms): 13 s on 8 vCPUs (AMD EPYC).", "DD-RSH-CAM single point, with a search for lower states, in our DFT code, 2 runs (48 atoms): 145 to 526 s each on 8 vCPUs (AMD EPYC).", "DD-RSH-CAM relaxation, with a search for lower states, in our DFT code, 9 runs (48 atoms): 147 to 2,009 s each on 8 vCPUs (AMD EPYC, Intel Xeon).", "DD-RSH-CAM band edges of the host in our DFT code, 2 runs (8 atoms): 9 to 14 s each on 16 vCPUs (AMD EPYC).", "DD-RSH-CAM relaxation of the host's own cell in our DFT code (8 atoms): 17 s on 8 vCPUs (AMD EPYC).", "HSE06 single point of a reference in our DFT code, 2 runs (1 to 2 atoms): 7 to 29 s each on 8 vCPUs (AMD EPYC).", "r²SCAN single point, with a search for lower states, in our DFT code, 5 runs (48 atoms): 27 to 103 s each on 8 vCPUs (AMD EPYC, Intel Xeon).", "r²SCAN single point of a reference in our DFT code, 2 runs (1 to 2 atoms): 4 to 8 s each on 8 vCPUs (AMD EPYC)."]}